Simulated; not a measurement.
{"property": "XPS core-level shifts at a defect", "host": "β-Si₃N₄", "formula": "Si3N4", "space_group": "P6_3/m", "defect": "B on a site of Si next to an interstitial H", "symbol": "B_Si–H_i(0)", "charge": 0, "series": ["Core-level shifts of B in β-Si₃N₄", "Core-level shifts of the host's atoms around a guest on a site of Si next to an interstitial H in β-Si₃N₄"], "method": "Every value is calculated by DFT, and not measured, in the plane-wave PAW program VASP 6.6.1. The cell has 168 sites, on a lattice from r²SCAN in our DFT code, with one mean-value k-point, a cutoff of 410 eV and the PAW files B_GW, H, N and Si_GW. The start is the lowest state of this charge in an earlier search of many sites, shapes and spins, in r²SCAN and HSE06. Its relaxation is in the meta-GGA r²SCAN, as a closed shell. That state's bonds, charges and core levels are used to choose at most three atoms, within 5.5 Å of the defect. On that structure, r²SCAN, the screened hybrid HSE06 and the GGA PBEsol give each one's binding energy as the difference of two total energies (ΔSCF), without and with a whole core hole. Its electron leaves the cell, the valence electrons relax, and the atoms and the other core electrons are held. The hole has no spin, and there is no spin–orbit coupling. Such an energy holds a constant of the PAW file, so only its shift is given, from a reference in the same supercell. Our own code aligns each cell with the perfect one by its far atoms' core levels, and takes out the potential of a charged defect's images, as Kumagai and Oba's point charges (Phys. Rev. B 89, 195205) in the crystal's calculated static permittivity. Bader charges are from critic2, with the smooth valence density summed in the whole density's basins, so they can differ from all-electron ones. The warm-ups start from neutral atoms' density, which in a charged cell draws a harmless warning from VASP's mixer (BRMIX).", "definitions": "A positive shift is to a higher binding energy. It's that between two peaks of one sample, with one Fermi level, in the limit of few defects. A defect that moves the Fermi level also moves all the peaks together, which isn't counted. A charged defect's own potential is counted, with no screening by free carriers or by a nearby defect of the other sign. The initial-state part is from the Kohn–Sham core level in the ground state, and the screening part is the rest, which is negative where the electrons screen the hole better than at the reference. The final state is the one that an SCF with a closed shell reached, and there are no satellites, widths or intensities. Few atoms lie beside a dilute defect, so a shift doesn't show that its peak could be seen. A small v is a vacancy.", "lab_check": "This method missed its lab check, whose mark was a mean miss of 25%. On 36 shifts of a host's atom with one or two known bonds changed, r²SCAN's mean miss was 0.63 eV, or 56% of the measured shifts' mean size (59% in HSE06 and 52% in PBEsol). Of the 34 that were measured at 0.3 eV or more, it gave 33 the right sign and 1 almost no shift, but it gave the smaller shift of Si–H in silicon the wrong sign. All are lines of O, C, Si, Ge or As, so no metal's line was checked, and none was measured at a lone defect in a bulk crystal. They are of the same bond at a surface, at an interface or in a film, where its strain, screening and charge differ. Our shift was too large in 13 of the 14 where our defect was charged (mostly O–H), and too small in 15 of the 22 where it was neutral. On 6 shifts between two forms of a guest, mostly in heavily doped or implanted samples, r²SCAN's mean miss was 2.55 eV (89%), with every sign right. Most of that miss is from two shifts in SiO₂ between forms of opposite charge, which it made about 2.5 times too large.", "known_error": "In our tests in r²SCAN, a cell about twice as large moved 35 shifts at 16 charged defects by a mean 0.02 eV (1.5% of their mean size) and at most 0.08, and 12 shifts at 6 neutral ones by a mean 0.04 eV (6%) and at most 0.15, at a deep defect in silicon. A cutoff of 600 eV with harder PAW files for the light elements moved 20 shifts by a mean 0.01 eV (0.7%). Like atoms' core levels in the perfect cells differ by up to 0.04 eV, and mostly by under 0.01, so a shift of under 0.1 eV means little. Searching 61 defects again, with three times the random moves, found a lower state at 7 of their 183 stable charges (4%).", "notes": ["H has no core level.", "In our test on one pair of gas molecules, the frozen core of this PAW file for B made the B 1s shift 7% larger than all-electron ΔSCF's in PySCF."], "lines": [{"line": "B 1s", "atom": "B1", "which": "the defect's own B", "neighbours_in_r²SCAN": "3 N at 1.47 to 1.52 Å", "Bader_charge_in_r²SCAN_e": 2.23, "against": "the line of B_Si(-1) in the same crystal", "shift_eV": {"r²SCAN": 0.65, "HSE06": 0.71, "PBEsol": 0.52}, "agreement_between_methods": "The three methods agree on the sign. They span 0.19 eV, or 30% of their mean size.", "parts_in_r²SCAN_eV": {"initial_state": 0.64, "screening": 0.01}, "alignment_and_images_included_in_r²SCAN_eV": 0.45, "reference_sites_in_r²SCAN": [{"neighbours": "4 N at 1.60 to 1.62 Å", "Bader_charge_e": 2.23}]}, {"line": "N 1s", "atom": "N3", "which": "an N that is bonded to H, and is on or near a site of its own, 1.0 Å from the nearest part of the defect", "neighbours_in_r²SCAN": "1 H at 1.01 Å and 2 Si at 1.71 Å", "Bader_charge_in_r²SCAN_e": -2.0, "against": "the line of N on the same kind of site in the perfect crystal", "shift_eV": {"r²SCAN": -0.01, "HSE06": -0.03, "PBEsol": -0.06}, "shift_from_the_mean_line_of_all_its_sites_eV": {"r²SCAN": -0.31, "HSE06": -0.33, "PBEsol": -0.35}, "agreement_between_methods": "The three methods agree that it's within 0.1 eV of zero. They span 0.05 eV.", "parts_in_r²SCAN_eV": {"initial_state": -0.21, "screening": 0.2}, "alignment_and_images_included_in_r²SCAN_eV": -0.05, "reference_sites_in_r²SCAN": [{"share": 0.75, "neighbours": "3 Si at 1.73 to 1.74 Å", "Bader_charge_e": -2.31, "shift_from_the_mean_eV": 0.1}, {"is_this_atom's": true, "share": 0.25, "neighbours": "3 Si at 1.73 Å", "Bader_charge_e": -2.31, "shift_from_the_mean_eV": -0.3}]}, {"line": "N 1s", "atom": "N7", "which": "of the N at and around the defect, the one with the largest initial-state shift, which is on or near a site of its own, 2.0 Å from the nearest part of the defect", "neighbours_in_r²SCAN": "3 Si at 1.75 Å", "Bader_charge_in_r²SCAN_e": -2.3, "against": "the line of N on the same kind of site in the perfect crystal", "shift_eV": {"r²SCAN": 0.18, "HSE06": 0.19, "PBEsol": 0.19}, "shift_from_the_mean_line_of_all_its_sites_eV": {"r²SCAN": -0.12, "HSE06": -0.11, "PBEsol": -0.1}, "agreement_between_methods": "The three methods agree on the sign. They span 0.01 eV, or 5% of their mean size.", "parts_in_r²SCAN_eV": {"initial_state": 0.27, "screening": -0.09}, "alignment_and_images_included_in_r²SCAN_eV": -0.05, "reference_sites_in_r²SCAN": [{"share": 0.75, "neighbours": "3 Si at 1.73 to 1.74 Å", "Bader_charge_e": -2.31, "shift_from_the_mean_eV": 0.1}, {"is_this_atom's": true, "share": 0.25, "neighbours": "3 Si at 1.73 Å", "Bader_charge_e": -2.31, "shift_from_the_mean_eV": -0.3}]}], "structure_in_r²SCAN": {"shape": "One B lies 0.63 Å from a 4-fold site of Si, with 3 N at 1.47 to 1.52 Å. One H lies between the sites, with 1 N at 1.01 Å. Those two atoms are 2.18 Å apart.", "largest_force_eV_per_Å": 0.02, "triplet_above_the_closed_shell_at_this_structure_and_k_point_eV": 5.13, "nearest_and_most_shifted_atoms": {"columns": "atom, x, y and z (Å from the defect's middle), Bader charge (e), and initial-state shift (eV; B 1s, N 1s and Si 2p) from its own site in the perfect crystal, or for one of the defect's own atoms from its reference", "rows": ["B1 0.886 0.446 0.449 +2.23 +0.64", "H2 -0.886 -0.446 -0.449 +0.45 –", "N3 -1.385 -0.638 0.412 -2.00 -0.21", "N4 0.284 1.788 0.436 -2.28 +0.19", "N5 1.257 -0.185 1.760 -2.27 +0.08", "N6 1.246 -0.188 -0.885 -2.27 +0.21", "N7 -1.207 -0.569 -2.410 -2.30 +0.27", "Si8 -1.480 -2.346 0.447 +3.09 -0.20", "Si9 -2.693 0.465 0.449 +3.09 -0.19", "Si10 0.393 0.146 -2.397 +3.07 +0.20", "N11 -2.650 1.413 -1.005 -2.31 +0.03", "Si12 2.779 -1.028 1.866 +3.08 -0.07", "Si13 -1.445 -2.299 -2.464 +3.08 +0.07", "Si14 2.777 -1.031 -0.989 +3.08 -0.03", "Si15 -2.615 0.465 -2.458 +3.08 +0.11", "N16 -2.253 -2.842 -1.029 -2.32 -0.08", "N17 -4.108 -0.521 0.445 -2.32 -0.18"]}, "references": {"B_Si(-1)": "One B lies on a 4-fold site of Si, with 4 N at 1.60 to 1.62 Å."}, "primitive_cell_Å": ["0.0000 0.0000 -2.9061", "3.8027 -6.5865 0.0000", "-7.6055 0.0000 0.0000"], "supercell_matrix": [[0, 2, 1], [0, 1, -1], [-4, -1, 0]], "nearest_image_Å": 13.2}, "run_times": ["r²SCAN relaxation in VASP, with core levels and a triplet's single point, 2 runs (168 to 169 atoms): 603 to 745 s each on 16 vCPUs (AMD EPYC).", "r²SCAN relaxation of the perfect cell in VASP, with core levels and Bader charges (168 atoms): 447 s on 16 vCPUs (AMD EPYC).", "r²SCAN single point in VASP, and its Bader charges in critic2, 3 runs (168 to 169 atoms): 252 to 313 s each on 16 vCPUs (AMD EPYC).", "r²SCAN single points without a core hole and with each, in VASP, from a semilocal warm-up, 3 runs (168 to 169 atoms): 383 to 1,122 s each on 16 vCPUs (AMD EPYC, Intel Xeon).", "HSE06 single point without a core hole, in VASP, from a semilocal warm-up, 3 runs (168 to 169 atoms): 684 to 832 s each on 16 vCPUs (AMD EPYC, Intel Xeon).", "HSE06 single point with a core hole, in VASP, from a semilocal warm-up, 6 runs (168 to 169 atoms): 590 to 1,105 s each on 16 vCPUs (AMD EPYC, Intel Xeon).", "PBEsol single points without a core hole and with each, in VASP, from a semilocal warm-up, 3 runs (168 to 169 atoms): 235 to 309 s each on 16 vCPUs (AMD EPYC, Intel Xeon).", "PBEsol single point without a core hole, in VASP, from a semilocal warm-up (168 atoms): 168 s on 16 vCPUs (AMD EPYC)."]}